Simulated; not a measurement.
{"formula": "RbCrTe2", "space_group": "R3m", "property": "magnetic ordering temperature, exchange couplings and magnons", "method": {"name": "r²SCAN+rVV10 fit to collinear orders' energies, with a classical Monte Carlo", "program": "The DFT code and UppASD 6.0.2", "known_error": "On insulators in our tests, it came within a quarter of the measured ordering temperature for 8 of 17, and was mostly too high."}, "notes": ["These values belong to the calculated collinear order, which may well not be the real one, and another order would have others.", "The couplings are from the energies of collinear orders, with the relaxed crystal held. 14 runs were made, in cells of up to 16 atoms. The k-meshes have 36 to 100 points.", "The Curie–Weiss temperature is much rougher than an ordering temperature, and can have the wrong sign where couplings compete.", "A coupling's neighbours are the number of such pairs that an atom of its first site has, on average.", "With the same couplings, quantum spins S would have mean-field and Curie–Weiss temperatures (S + 1)/S times as large as these classical ones.", "For Cr, Mn, Fe and Ni, r²SCAN's couplings are about 1.2 to 2.2 times too strong (judging by Alaei et al., arXiv:2504.15764). Classical spins order too low, which partly hides that in the temperature.", "The values leave out spin–orbit coupling.", "The remaining notes are on the crystal's structure and ground state.", "Without a U, the gap in r²SCAN+rVV10 of a compound with moments on an open d shell can be several times too narrow.", "With spin–orbit coupling a gap in r²SCAN+rVV10 is usually too narrow, so it needn't be nearer the real one than the gap without.", "r²SCAN+rVV10 can choose the wrong magnetic order, or give one to a crystal that really has none."], "caution": "Some of these results are doubtful; see the notes after them.", "structure": {"cell": {"a": 4.138, "c": 24.71}, "sites": [["Rb", "3a", 0, 0, 0], ["Cr", "3a", 0, 0, 0.1677], ["Te", "3a", 0, 0, 0.559], ["Te", "3a", 0, 0, 0.776]], "relaxed_in": "r²SCAN+rVV10", "starting_structure": "a calculated one from the Alexandria database"}, "values": {"curie_temperature_K": 149, "mean_field_temperature_K": 403, "curie_weiss_temperature_K": 403, "model_keeps_the_order": true, "magnon_bandwidth_meV": 106, "mean_spins_with_what_they_induce_μB": {"Cr": 3.0}, "chief_couplings": [{"pair": "Cr–Cr", "distance_Å": 4.14, "neighbours": 6, "J_meV": 19.6}, {"pair": "Cr–Cr", "distance_Å": 7.17, "neighbours": 6, "J_meV": 0.29}, {"pair": "Cr–Cr", "distance_Å": 8.28, "neighbours": 6, "J_meV": -2.5}]}, "ground_state": {"method": "r²SCAN+rVV10", "program": "dft", "energy_above_hull_meV_per_atom": 0, "magnetic_order": "ferromagnetic", "kind_of_order_is_decided_in_this_method": false}, "notes_on_the_results": {"notes": ["They are fitted to E = −Σ J e·e over pairs of unit vectors, so a positive J favours parallel spins. There are 4 couplings, out to 8.6 Å, which take in those of longer bonds. Of the couplings, 1 is too small to tell from none, and taken as none. The fit misses the energies by 0.21 meV per spin, where those energies span 80 meV per spin.", "All of one atom's couplings add up to: Cr +104 meV.", "In the model this order is stable against every small turn, so no spiral, canting or other order lies lower.", "In one direction its order has next to no stiffness, since its layers or chains are hardly coupled or since couplings cancel, and a lone layer or chain of such spins never quite orders. So the Monte Carlo's figure is only an estimate: the temperature at which the order spreads across the finite sample that was simulated, or across one of its layers. Whether and where the real crystal orders would depend on its anisotropy and on quantum fluctuations, which are left out.", "The magnons are from linear spin-wave theory without anisotropy, and some spins twist almost freely, at least in one direction, so no stiffness is given for the long waves.", "The remaining notes are on the crystal's structure and ground state.", "The magnetic order is undecided, since the lowest states are too close to rank with confidence.", "The gap depends on the order: in r²SCAN+rVV10 and on the same k-points, another state, with opposed spins and no net moment, has a gap that is 0.15 eV wider."]}, "run_times": {"this_property": ["r²SCAN+rVV10 single point, 6 runs (8 atoms, spin-polarised): from 16 s (100 k-points) to 36 s (80 k-points) on 4 vCPUs (Intel Xeon), summing to 2.5 min.", "r²SCAN+rVV10 single point, 8 runs (16 atoms, spin-polarised): from 10 s (48 k-points) to 26 s (36 k-points) on 16 vCPUs, summing to 2.5 min.", "UppASD, classical Heisenberg Monte Carlo temperature scan with the model's ground state and spin waves (1 spin and 9 couplings per cell, supercells of some thousands of spins): 26 s on 16 vCPUs (AMD EPYC).", "Together these used 57 vCPU-minutes."]}}